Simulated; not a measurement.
{"formula": "Li4Ca3Si2N6", "space_group": "C2/m", "property": "Seebeck coefficient against doping and temperature", "of": {"carriers": "holes"}, "method": {"name": "Boltzmann equation at a constant relaxation time, on HSE06's bands with spin–orbit coupling, as our own script fitted them to its levels and r²SCAN's", "program": "The DFT code and BoltzTraP2 26.3.1", "known_error": "In our only tests with gaps over 1 eV in r²SCAN, on three oxides and TiCoSb, whose gaps reach 2.2 eV, it fell short of all 14 measured coefficients, typically by a third."}, "notes": ["BoltzTraP2 interpolated the bands from 488 k-points that symmetry leaves distinct, and misses further points near the edges by about 1 meV.", "Each mass is that of one parabolic band with as many holes and the same conductivity or Seebeck coefficient.", "The values without an axis are for grains of all orientations side by side. In so low a symmetry the axes are the conductivity's principal ones, which are found anew at each doping and temperature.", "While one sign of carrier conducts, the coefficient depends on how the relaxation time changes with energy, and not on its length. The second set of values has scattering in proportion to the density of states, which in doped crystals missed measurements by more, nearly always falling short, and sometimes had the wrong sign.", "The highest power factor is sought among the dopings of 10¹⁷ to 10²¹ per cm³ that give the coefficient the carriers' own sign, and leave the Fermi level within 0.5 eV of the gap.", "Doping only moves the Fermi level in the static crystal's bands, which is crude at 10²¹ per cm³. Phonon drag and polarons are left out, and whether the crystal can be so doped or so heated isn't calculated.", "The remaining notes are on the crystal's structure and ground state.", "The gap in r²SCAN is typically 20 to 30% too narrow, by our tests."], "values": {"net_doping_per_cm3": [1e+18, 1e+19, 1e+20, 1e+21], "seebeck_coefficient_microvolt_per_K": {"300 K": [580, 383, 196, 53], "600 K": [667, 469, 274, 97], "900 K": [712, 514, 317, 130]}, "seebeck_coefficient_with_scattering_by_density_of_states_microvolt_per_K": {"300 K": [519, 323, 145, 33], "600 K": [616, 418, 226, 60], "900 K": [664, 466, 269, 84]}, "seebeck_coefficient_by_axis_microvolt_per_K": {"best conducting": {"300 K": [582, 385, 198, 53], "600 K": [668, 470, 275, 96], "900 K": [712, 513, 316, 127]}, "second": {"300 K": [579, 382, 195, 50], "600 K": [663, 465, 270, 90], "900 K": [706, 508, 310, 122]}, "third": {"300 K": [572, 375, 190, 66], "600 K": [678, 480, 287, 130], "900 K": [747, 549, 354, 180]}}, "conductivity_over_relaxation_time_1e18_per_ohm_m_s": {"300 K": [0.032, 0.31, 3.1, 27], "600 K": [0.029, 0.29, 2.8, 24], "900 K": [0.025, 0.25, 2.5, 21]}, "conductivity_over_relaxation_time_by_axis_1e18_per_ohm_m_s": {"best conducting": {"300 K": [0.053, 0.53, 5.2, 46], "600 K": [0.049, 0.49, 4.8, 42], "900 K": [0.043, 0.43, 4.2, 37]}, "second": {"300 K": [0.034, 0.34, 3.3, 28], "600 K": [0.031, 0.31, 3.0, 25], "900 K": [0.026, 0.26, 2.6, 21]}, "third": {"300 K": [0.0071, 0.071, 0.68, 5.9], "600 K": [0.0064, 0.064, 0.63, 6.1], "900 K": [0.0062, 0.062, 0.62, 6.2]}}, "fermi_level_below_the_valence_band_top_eV": {"300 K": [-0.11, -0.05, 0.02, 0.17], "600 K": [-0.28, -0.16, -0.03, 0.15], "900 K": [-0.47, -0.29, -0.1, 0.13]}, "conductivity_mass_in_electron_masses": {"300 K": [0.89, 0.9, 0.91, 1.1], "600 K": [0.98, 0.98, 1.0, 1.2], "900 K": [1.1, 1.1, 1.1, 1.3]}, "seebeck_mass_in_electron_masses": {"300 K": [2.0, 2.0, 2.0, 1.8], "600 K": [1.9, 1.9, 1.9, 1.7], "900 K": [1.8, 1.8, 1.8, 1.7]}, "highest_power_factor_over_relaxation_time_1e10_W_per_m_K2_s": {"300 K": 13, "600 K": 29, "900 K": 39}, "doping_at_that_power_factor_per_cm3": {"300 K": 2e+20, "600 K": 4e+20, "900 K": 6e+20}, "seebeck_coefficient_at_that_power_factor_microvolt_per_K": {"300 K": 139, "600 K": 163, "900 K": 175}, "gap_of_these_bands_eV": 3.52}, "structure": {"cell": {"a": 5.775, "b": 9.679, "c": 5.958, "beta": 90.55}, "sites": [["Li", "8j", 0.1394, 0.3244, 0.8744], ["Ca", "2a", 0, 0, 0], ["Ca", "4h", 0, 0.1855, 0.5], ["Si", "4i", 0.3818, 0, 0.6693], ["N", "4i", 0.3071, 0, 0.3676], ["N", "8j", 0.2146, 0.3506, 0.2093]], "relaxed_in": "r²SCAN", "starting_structure": "a calculated one from the Materials Project"}, "ground_state": {"method": "r²SCAN", "program": "dft", "energy_above_hull_meV_per_atom": 0, "magnetic_order": "none"}, "notes_on_the_results": {"notes": ["The bands are r²SCAN's, corrected by a fit to HSE06's own levels at 52 k-points. Near the edges the fit misses a point that is left out of it by about 1 meV, on average.", "The bands have a gap of 3.52 eV, against a gap of 2.77 eV in r²SCAN with spin–orbit coupling.", "Within 0.3 eV of their top, the valence bands have maxima at a point near k = (0.28, 1, 0.42) (2 valleys). Here k is in the reciprocal axes of the conventional cell. Valleys with a barrier of under 15 meV between them count as one."]}, "run_times": {"this_property": ["r²SCAN+SOC single point with band energies, 7 runs (15 atoms, 60 k-points): from 10 s (bands at 14 k-points) to 26 s (bands at 127 k-points) on 16 vCPUs (AMD EPYC), summing to 2.2 min.", "Gaussian-process model of a hybrid's correction to the bands, 3 runs: 2 to 3 s each on 4 vCPUs (AMD EPYC), summing to 7 s.", "HSE06+SOC single point with band energies, 2 runs (15 atoms, 32 k-points, light settings): 56 s (bands at 17 k-points) and 73 s (bands at 21 k-points) on 16 vCPUs (AMD EPYC).", "BoltzTraP2, band interpolation and Boltzmann transport (15 atoms, 7 bands, 488 irreducible k-points): 10 s on 4 vCPUs (AMD EPYC).", "BoltzTraP2, band interpolation and search for valleys (15 atoms, 7 bands, 488 irreducible k-points): 5 s on 4 vCPUs (AMD EPYC).", "Together these used 72 vCPU-minutes."]}}